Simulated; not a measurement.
{"material": "amorphous As₁₄Te₅₄S₃₂", "nominal_atomic_percent": {"As": 14.0, "S": 32.0, "Te": 54.0}, "how_its_cells_were_made": "A learned potential (a NEP) cooled 6 melts of about 100 atoms (starting temperature 1200 K) at 0.7 K/ps, under 0.3 GPa, and another, PET-MAD, annealed them. VASP, in r²SCAN+rVV10 without spin, then relaxed each glass's atoms and volume at 0 K. The melts were cooled under a load, which was chosen to bring six trial glasses near their measured densities. So fast a quench leaves more disorder than a real glass has, and the composition may really crystallise or unmix.", "cells": 6, "density": {"method": "The volume that VASP's r²SCAN+rVV10 gave after the learned potential's quench.", "known_error": "It was about 4% under the measured density in 32 chalcogenide glasses and films.", "g_per_cm3": 4.75}, "thermal_conductivity": {"method": "Calculated by the harmonic theory of Allen and Feldman, in r²SCAN+rVV10 without spin, by our plane-wave PAW DFT code. That relaxed each cell's atoms again at its volume, to 0.003 eV/Å, and found its force constants by perturbation theory, at 300 eV and Γ. They were interpolated to 4×4×4 wavevectors. The long-ranged forces of the Born charges are left out in every cell, where the filled and empty levels at that k-point, which may be a defect's, lie within 0.5 eV, and the levels there are smeared by 0.05 eV. A mode's diffusivity sums its couplings to the others by the heat flux, and we gave that sum's delta function a Gaussian's standard deviation of 0.35 to 0.36 meV, which is four spacings of the lower half of the modes. The modes have Bose–Einstein statistics, and the structure is frozen at every temperature. Anharmonicity, the long free paths of sound waves, any electrons' heat and a film's interfaces are left out.", "known_error": "It usually reads low, and it failed its check on changes. For about 35 chalcogenide glasses and films at room temperature, it gave a median of about 0.75 of the measured value, and 0.6 to 1.15 for eight in ten. Most bulk selenides read about 0.7, as did Ge₂Sb₂Te₅, the best-measured film, while one laboratory's films and two Te-rich glasses mostly read high. It followed the changes among bulk Ge–Ga–Se glasses, but among like tellurides it did worse than assuming none. Other temperatures are unchecked, and many such glasses soften or crystallise below 600 K.", "numerical_tests": "In tests on about ten chalcogenide cells, another k-point moved the value at 300 K by up to 4%, and the recommended 500 eV by about 1% at most. Leaving out the Born charges' forces lowered it by 2 to 6%. VASP's force constants, with our own sum, gave 7% more in one cell. Twice the atoms moved GeSe₂'s by −1 ± 3%.", "cautions": ["Some of these results are doubtful; see the notes after them."], "at_300_k_w_per_m_k": 0.144, "its_standard_error_over_the_cells": 0.003, "by_cell_at_300_k_w_per_m_k": {"1": 0.149, "2": 0.134, "3": 0.153, "4": 0.152, "5": 0.138, "6": 0.141}, "thermal_diffusivity_at_300_k_mm2_per_s": 0.115, "by_temperature_w_per_m_k": {"100 K": 0.134, "150 K": 0.14, "200 K": 0.142, "250 K": 0.144, "300 K": 0.144, "400 K": 0.145, "500 K": 0.146, "600 K": 0.146}, "notes_on_the_results": {"cautions": ["In cell 3, some interpolated modes away from Γ are imaginary, and are left out."]}}, "minimum_thermal_conductivity": {"method": "Cahill and Pohl's formula, for comparison, with the speeds of sound from Voigt's averages of VASP's r²SCAN+rVV10 elastic constants. For those a learned potential proposed how the ions follow a strain.", "known_error": "It reads high. For about 35 chalcogenides, the value at 300 K was a median 1.3 times the measured one, and 1.1 to 2.1 for eight in ten. Such cells' Young's moduli average about 14% under the measured ones, so the speeds are probably a little low.", "longitudinal_and_transverse_speeds_km_per_s": [2.3, 1.24], "at_300_k_w_per_m_k": 0.26, "at_high_temperature_w_per_m_k": 0.27}, "thermodynamics": {"method": "Our harmonic sums over the same r²SCAN+rVV10 modes of our DFT code, at constant volume.", "known_error": "They weren't checked against measurements. They leave out anharmonicity, expansion, the glass transition and the configurational entropy.", "heat_capacity_j_per_g_k": {"100 K": 0.201, "150 K": 0.232, "200 K": 0.249, "250 K": 0.258, "300 K": 0.264, "400 K": 0.27, "500 K": 0.272, "600 K": 0.274}, "vibrational_entropy_at_300_k_j_per_k_and_mole_of_atoms": 43.6, "zero_point_energy_mev_per_atom": 25.6}, "vibrations": {"method": "Our sums over the same harmonic r²SCAN+rVV10 modes and Allen–Feldman diffusivities of our DFT code, with the cells pooled. A participation ratio is 1 where all atoms share a mode's energy equally.", "known_error": "They weren't checked against measurements. In four cells of various glasses, VASP's wavenumbers agreed within about 5 cm⁻¹ (root mean square). So small a cell describes the lowest band poorly, and overstates a localised mode's participation ratio.", "columns": ["per cent of the modes", "their mean diffusivity in mm²/s", "per cent of the conductivity at 300 K", "their mean participation ratio at Γ"], "by_wavenumber_per_cm": {"0 to 50": [20.1, 0.282, 51.7, 0.4], "50 to 100": [27.7, 0.136, 34.1, 0.37], "100 to 150": [17.4, 0.058, 9.0, 0.23], "150 to 200": [14.1, 0.028, 3.5, 0.14], "200 to 250": [2.5, 0.012, 0.2, 0.04], "250 to 300": [5.2, 0.015, 0.6, 0.06], "300 to 350": [7.5, 0.012, 0.7, 0.07], "350 to 400": [4.8, 0.006, 0.2, 0.06], "400 to 450": [0.2, 0.0, 0.0, 0.02], "450 to 500": [0.5, 0.001, 0.0, 0.02]}}, "run_times": ["r²SCAN+rVV10 relaxation, perturbation theory and Allen–Feldman sums in our DFT code, 6 runs (100 atoms): 791 to 1,214 s each on 16 vCPUs (AMD EPYC, Intel Xeon)."]}